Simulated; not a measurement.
{"formula": "BaSi2", "space_group": "P-3m1", "property": "Seebeck coefficient against doping and temperature", "of": {"carriers": "holes"}, "method": {"name": "Boltzmann equation at a constant relaxation time, on r²SCAN's bands with spin–orbit coupling", "program": "The DFT code and BoltzTraP2 26.3.1", "known_error": "In our tests on six undoped semimetals at 300 K, it had the wrong sign in four, and missed the measured coefficients by 9 to 177 μV/K. In later tests with the DFT code on ScAs and WSi₂, whose bands overlap by over 1 eV, it had the right signs, and missed their small coefficients by up to 7 μV/K. Our only test on a doped crystal whose bands overlap by over 0.1 eV in r²SCAN was Cu₃SbSe₄, which is really a semiconductor, and there it missed measured coefficients by up to 340 μV/K."}, "notes": ["Each mass is that of one parabolic band with as many holes and the same conductivity or Seebeck coefficient. Those are of the holes alone, and count the undoped crystal's own among them.", "The values without an axis are for grains of all orientations side by side.", "While one sign of carrier conducts, the coefficient depends on how the relaxation time changes with energy, and not on its length. The second set of values has scattering in proportion to the density of states, which in doped crystals missed measurements by more, nearly always falling short, and sometimes had the wrong sign. Among undoped semimetals it had the measured sign in CoSi, NbP, NbAs, TaAs and ScAs, but on r²SCAN's bands not in Fe₂VAl.", "Doping only moves the Fermi level in the static crystal's bands, which is crude at 10²¹ per cm³. Phonon drag and polarons are left out, and whether the crystal can be so doped or so heated isn't calculated.", "The remaining notes are on the crystal's structure and ground state.", "The measured crystal that matches it was made under high pressure, and may be only metastable at normal pressure.", "A real form can lie above another if it is made at high pressure or temperature. DFT can also misrank two forms, as r²SCAN puts rutile above anatase, and hcp Co above bcc."], "caution": "Some of these results are doubtful; see the notes after them.", "values": {"net_doping_per_cm3": [1e+18, 1e+19, 1e+20, 1e+21], "seebeck_coefficient_microvolt_per_K": {"300 K": [-1, -1, -1, 0], "600 K": [-3, -3, -3, -1], "900 K": [-7, -7, -6, -3]}, "seebeck_coefficient_with_scattering_by_density_of_states_microvolt_per_K": {"300 K": [-5, -5, -5, -5], "600 K": [-14, -14, -13, -12], "900 K": [-22, -22, -22, -20]}, "seebeck_coefficient_by_axis_microvolt_per_K": {"a": {"300 K": [-3, -3, -2, -1], "600 K": [-7, -7, -6, -4], "900 K": [-12, -11, -11, -7]}, "c": {"300 K": [5, 5, 5, 4], "600 K": [8, 8, 8, 7], "900 K": [9, 9, 9, 9]}}, "conductivity_over_relaxation_time_1e18_per_ohm_m_s": {"300 K": [240, 240, 240, 240], "600 K": [240, 240, 240, 240], "900 K": [250, 250, 250, 240]}, "conductivity_over_relaxation_time_by_axis_1e18_per_ohm_m_s": {"a": {"300 K": [280, 280, 280, 270], "600 K": [280, 280, 280, 270], "900 K": [280, 280, 280, 280]}, "c": {"300 K": [170, 170, 170, 180], "600 K": [170, 170, 170, 180], "900 K": [170, 170, 170, 180]}}, "undoped_seebeck_coefficient_microvolt_per_K": {"300 K": -1, "600 K": -3, "900 K": -7}, "undoped_seebeck_coefficient_with_scattering_by_density_of_states_microvolt_per_K": {"300 K": -5, "600 K": -14, "900 K": -22}, "undoped_seebeck_coefficient_by_axis_microvolt_per_K": {"a": {"300 K": -3, "600 K": -7, "900 K": -12}, "c": {"300 K": 5, "600 K": 8, "900 K": 9}}, "undoped_conductivity_over_relaxation_time_1e18_per_ohm_m_s": {"300 K": 240, "600 K": 240, "900 K": 250}, "undoped_conductivity_over_relaxation_time_by_axis_1e18_per_ohm_m_s": {"a": {"300 K": 280, "600 K": 280, "900 K": 280}, "c": {"300 K": 170, "600 K": 170, "900 K": 170}}, "undoped_carriers_of_each_sign_per_cm3": {"300 K": 1.6e+21, "600 K": 1.7e+21, "900 K": 1.7e+21}, "fermi_level_below_the_valence_band_top_eV": {"300 K": [0.76, 0.76, 0.77, 0.85], "600 K": [0.76, 0.76, 0.77, 0.85], "900 K": [0.75, 0.75, 0.76, 0.84]}, "conductivity_mass_in_electron_masses": {"300 K": [0.49, 0.49, 0.49, 0.5], "600 K": [0.49, 0.49, 0.49, 0.51], "900 K": [0.5, 0.5, 0.51, 0.53]}, "seebeck_mass_in_electron_masses": {"300 K": [1.1, 1.1, 1.1, 1.1], "600 K": [1.1, 1.1, 1.1, 1.1], "900 K": [1.0, 1.0, 1.0, 1.0]}, "overlap_of_these_bands_eV": 1.27}, "structure": {"cell": {"a": 4.058, "c": 5.37}, "sites": [["Ba", "1a", 0, 0, 0], ["Si", "2d", "1/3", "2/3", 0.4365]], "relaxed_in": "r²SCAN", "starting_structure": "a measured one from the Crystallography Open Database"}, "ground_state": {"method": "r²SCAN", "program": "dft", "energy_above_hull_meV_per_atom": 31, "magnetic_order": "none"}, "notes_on_the_results": {"notes": ["The undoped crystal's own electrons and holes change the coefficient by 10 μV/K or more up to 10²¹ per cm³ at 300 K, up to 10²¹ at 600 K and up to 10²¹ at 900 K, and the second set's often at heavier doping and lower temperature too. Those values, of which some even have their sign reversed, hang on the overlap, and on giving electrons and holes the same relaxation time. r²SCAN can close a real gap. HSE06 gives these bands no gap.", "The bands have an overlap of 1.27 eV, against an overlap of 1.17 eV without spin–orbit coupling. A narrow gap or an overlap can change much with the method, and these results with it.", "Within 0.3 eV of their top, the valence bands have maxima at a point near k = (0.04, 0.03, 0.44) (12 valleys). Here k is in the reciprocal axes of the conventional cell. Valleys with a barrier of under 15 meV between them count as one.", "BoltzTraP2 interpolated the bands from 791 k-points that symmetry leaves distinct, and misses further points in and around the overlap by about 3 meV.", "If the real crystal has a gap, even HSE06 may leave it too narrow or closed, since the structure was relaxed without one, which can move the bonds that set it.", "The undoped values hang on the overlap, and the coefficient above all on the assumption that electrons and holes have the same relaxation time.", "No doping that was calculated gives the coefficient the carriers' own sign, so they have no power factor.", "The remaining notes are on the crystal's structure and ground state.", "The crystal lies 31 meV per atom above another structure of this formula, one from the Materials Project in space group Pnma."]}, "run_times": {"this_property": ["r²SCAN+SOC single point with band energies, 4 runs (3 atoms, 800 k-points): from 7 s (bands at 62 k-points) to 11 s (bands at 265 k-points) on 16 vCPUs (AMD EPYC), summing to 33 s.", "BoltzTraP2, band interpolation and Boltzmann transport (3 atoms, 6 bands, 791 irreducible k-points): 52 s on 4 vCPUs (AMD EPYC).", "BoltzTraP2, band interpolation and search for valleys (3 atoms, 6 bands, 791 irreducible k-points): 48 s on 4 vCPUs (AMD EPYC).", "Together these used 15 vCPU-minutes."]}}